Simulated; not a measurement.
{"formula": "TaNb2C3", "space_group": "C2/m", "property": "electric field gradients and quadrupole couplings", "method": {"name": "r²SCAN", "program": "dft", "known_error": "In our tests on 74 crystals, 83 quadrupole couplings of various elements lay typically 10% from the measured ones, and within 25% four times in five, though small ones can be far off."}, "notes": ["The gradients are for atoms at rest. Vzz is the tensor's principal value of largest size. A coupling is the size of eQVzz/h, for the isotope's tabulated quadrupole moment Q (Stone, IAEA, INDC(NDS)-0833, 2021). A site's number counts its element's sites in the structure's order.", "Spin–orbit coupling is left out, which can move the gradients at and beside Ta. In our tests it moved some heavy elements' by next to nothing, and Bi's in Bi₂Se₃ by over half."], "caution": "Some of these results are doubtful; see the notes after them.", "structure": {"cell": {"a": 5.48, "b": 9.494, "c": 5.483, "beta": 109.47}, "sites": [["Ta", "4g", 0, 0.3339, 0], ["Nb", "2a", 0, 0, 0], ["Nb", "2d", 0, 0.5, 0.5], ["Nb", "4h", 0, 0.1653, 0.5], ["C", "4i", 0.2535, 0, 0.753], ["C", "8j", 0.2498, 0.3318, 0.7531]], "relaxed_in": "r²SCAN", "starting_structure": "a calculated one from the Alexandria database"}, "values": {"sites": {"Ta": {"Vzz_1e21_V_per_m2": null}, "Nb1": {"Vzz_1e21_V_per_m2": 0.3, "asymmetry": 0.7, "Vzz_axis": "at 46° to its shortest bond (to C)", "isotope": "93Nb", "quadrupole_coupling_size_MHz": 2.3, "highest_NQR_line_MHz": 0.368}, "Nb2": {"Vzz_1e21_V_per_m2": -1.22, "asymmetry": 0.11, "Vzz_axis": "towards a neighbouring C", "isotope": "93Nb", "quadrupole_coupling_size_MHz": 9.44, "highest_NQR_line_MHz": 1.57}, "Nb3": {"Vzz_1e21_V_per_m2": 0.59, "asymmetry": 0.49, "Vzz_axis": "towards a neighbouring C", "isotope": "93Nb", "quadrupole_coupling_size_MHz": 4.59, "highest_NQR_line_MHz": 0.751}, "C1": {"Vzz_1e21_V_per_m2": 0.11, "asymmetry": 0.49}, "C2": {"Vzz_1e21_V_per_m2": 0.1, "asymmetry": 0.55}}}, "ground_state": {"method": "r²SCAN", "program": "dft", "energy_above_hull_meV_per_atom": 13, "magnetic_order": "none"}, "notes_on_the_results": {"notes": ["In 10²¹ V/m², Vzz comes out as +0.35 (asymmetry 0.00) at Ta. That isn't given as a value, since it changes much with the k-points.", "At Nb1, a coarser mesh of k-points changes the gradient by 19%.", "At Nb3, a coarser mesh of k-points changes the gradient by 8%.", "By Löwdin's projections, Nb1's d orbitals hold 3.93 electrons, and dxy + dx²−y² − (dxz + dyz)/2 − dz² is +0.01, with z along the axis of Vzz; Nb2's d orbitals hold 3.93 electrons, and dxy + dx²−y² − (dxz + dyz)/2 − dz² is −0.02, with z along the axis of Vzz; Nb3's d orbitals hold 3.93 electrons, and dxy + dx²−y² − (dxz + dyz)/2 − dz² is +0.01, with z along the axis of Vzz. These counts move charge from anions to cations, so they compare only between sites with like neighbours, and to about 0.03 electron. A positive imbalance makes Vzz more positive, but uneven p orbitals, which aren't counted, often outweigh it.", "At C1 and C2, a coarser mesh of k-points may change the gradient by up to a quarter, or by 0.04 × 10²¹ V/m² where it is small.", "The remaining notes are on the crystal's structure and ground state.", "Another structure of this formula, one from our own calculations in space group P6_3/mcm, lies 7 meV per atom below the crystal."]}, "run_times": {"this_property": ["r²SCAN single point with electric field gradients, 2 runs (12 atoms): 10 s (9×9×9 k-mesh) and 17 s (1,470 k-points) on 16 vCPUs (AMD EPYC).", "r²SCAN single point (12 atoms, 9×9×9 k-mesh): 8 s on 16 vCPUs (AMD EPYC).", "Together these used 9.3 vCPU-minutes."]}}